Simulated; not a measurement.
{"formula": "Sr2LaTaO6", "space_group": "C2/m", "property": "orbital make-up of the electronic states", "method": {"name": "r²SCAN, with Löwdin's projections of the states", "program": "our DFT code", "known_error": "In our tests on 61 crystals, our DFT code and VASP agreed within 0.05 eV on a centre and 1 point on a share nine times in ten, but another choice of orbitals often changes a share by 10 to 60% of itself, and typically moves a centre by 0.1 eV, or by 0.3 for an early metal's d and 0.7 for a metal's p."}, "notes": ["Our DFT code projects the states on free atoms' orbitals, made orthogonal by Löwdin's method, and our own script averages over energy, so counts and shares are approximate.", "A shell's centre is the mean energy of the middle 80% of its filled states, over all its element's atoms, and its marks are the means around their 10% and 90% points. Its count includes its share of the bonds, so a formally empty shell has one too.", "What a shell has below the lowest energy that is counted, as in the 2s bands of N, O and F, is left out, so its count can be short.", "Energies are from the valence-band top, and states are counted down to −12 eV. A shell may have gaps between its marks, so its centre is a mean and needn't be a level. Weight in a distant band can pull a mark far out, and the centre too.", "The shares of the highest filled and the lowest empty state are means over any states that are degenerate with them. Those within 0.3 eV can differ, since a flatter band nearby can outweigh that state.", "The rest of the states lies in shells that aren't named, such as most elements' outer s, or in no orbital, as between the atoms. Most metals' empty p shells aren't projected on, so their neighbours' counts and shares take in part of that weight.", "The empty d shell of Sr is projected on for the shares, and not for the counts.", "The d shells of Sr and La are wide enough to take in part of the neighbours' states, so their weight in the filled states can be too high.", "The f shell of La is empty in the free atom, so its count is mixed in from other states, and its weight in the filled states depends much on the projection.", "These states are calculated without spin–orbit coupling, which would split Ta 5d.", "The remaining notes are on the crystal's structure and ground state.", "In a wide-gap oxide of Ti, V, Nb, Ta, Mo or W, the gap in r²SCAN is typically 0 to 15% below the measured edge of absorption, by our tests."], "structure": {"cell": {"a": 10.2, "b": 5.972, "c": 6.017, "beta": 124.05}, "sites": [["Sr", "4i", 0.2455, 0, 0.7243], ["La", "2a", 0, 0, 0], ["Ta", "2d", 0, 0.5, 0.5], ["O", "4i", 0.278, 0, 0.1702], ["O", "8j", 0.0625, 0.2662, 0.3388]], "relaxed_in": "r²SCAN", "starting_structure": "a calculated one from the Alexandria database"}, "values": {"filled_shells": {"La 5d": {"electrons_per_atom": 1.2, "centre_eV": -2.24, "lower_mark_eV": -3.7, "upper_mark_eV": -0.7}, "La 4f": {"electrons_per_atom": 0.3, "centre_eV": -1.18, "lower_mark_eV": -3.0, "upper_mark_eV": -0.2}, "Ta 5d": {"electrons_per_atom": 2.3, "centre_eV": -3.12, "lower_mark_eV": -3.6, "upper_mark_eV": -2.4}, "O 2p": {"electrons_per_atom": 5.0, "centre_eV": -1.6, "lower_mark_eV": -3.3, "upper_mark_eV": -0.3}}, "shares_within_0.3_eV_of_the_valence_band_top_percent": {"O 2p": 92, "Sr 4d": 2, "La 4f": 1, "La 5d": 1, "the rest": 4}, "shares_within_0.3_eV_of_the_conduction_band_bottom_percent": {"Ta 5d": 49, "La 5d": 31, "Sr 4d": 9, "O 2p": 5, "La 4f": 1, "the rest": 5}, "shares_of_the_highest_filled_state_percent": {"O 2p": 93, "La 4f": 2, "Sr 4d": 1, "the rest": 3}, "shares_of_the_lowest_empty_state_percent": {"Ta 5d": 42, "La 5d": 35, "Sr 4d": 10, "O 2p": 5, "the rest": 7}}, "ground_state": {"method": "r²SCAN", "program": "our DFT code", "energy_above_hull_meV_per_atom": 22, "magnetic_order": "none"}, "notes_on_the_results": {"notes": ["The remaining notes are on the crystal's structure and ground state.", "Another structure of this formula, one built by analogy with a form of Sr₂NdTaO₆, in space group P2_1/c, lies 16 meV per atom below the crystal."]}, "run_times": {"this_property": ["Our DFT code, r²SCAN single point with density of states, 2 runs (10 atoms, 5×5×5 k-mesh, 1,584-point k-mesh for the density of states): 21 to 24 s each on 16 vCPUs (AMD EPYC).", "Of these, the runs added for the analysis of the shells (methods run: r²SCAN) used 5.6 vCPU-minutes.", "Of these, the runs added for the analysis of the band edges (methods run: r²SCAN) used 6.4 vCPU-minutes.", "A calculation may also rest on runs that weren't added for it."]}}